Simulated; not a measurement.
{"reaction": "SiHCl3 + H2O → SiHCl2(OH) + HCl", "what": "Exchange of Cl in trichlorosilane (TCS) with H2O, in the gas", "ligands": {"OH": "hydroxo"}, "about": "Each species is calculated as one uncharged molecule in vacuum, in its lowest form found, whatever its form in a real solid, liquid or vapour. Molecules are chosen to fill series, and some have never been made.", "series": ["Exchange of X in SiHX3 with H2O, in the gas", "Exchange of Cl in SiCl3Z with H2O, in the gas", "Exchange of Cl in SiHCl3 with a co-reactant, in the gas"], "method": {"program": "The DFT code, in Gaussian basis sets, with all electrons and scalar relativity (X2C).", "structures": "Shapes, conformers and spins were searched with the learned potential OrbMol-v2. The lowest few of each spin were then relaxed in PBE0-D3(BJ), which also gave the harmonic vibrations. That used x2c-TZVPPall on C and H, and the energies' basis on other atoms.", "energies": "Single points on those structures, each with a search for lower electronic states, in x2c-TZVPPall (quadruple zeta from K on) with added diffuse functions, and with no counterpoise correction. Open shells are unrestricted, and so is a singlet where that lowers it. Each species has the spin that is lowest in ωB97M-V, which is the main method. ωB97M(2) is a double hybrid.", "CCSD(T)": "On restricted Hartree–Fock orbitals, in x2c-TZVPPall, plus MP2's change on going to x2c-QZVPPall with added diffuse functions. Hf to Hg instead have cc-pwCVTZ-PP and cc-pwCVQZ-PP, with core potentials. The valence is correlated, with any shells just under it, and the rest is frozen. It isn't extrapolated to a complete basis.", "thermal_terms": "An ideal gas at 1 bar, of rigid rotors with PBE0-D3(BJ)'s unscaled harmonic vibrations. The entropy of modes under about 100 cm⁻¹ is damped by Grimme's formula. Only one conformer counts, so entropies and free energies of floppy molecules are rough. All the methods share these terms, and the spin–orbit shift.", "charges_and_bond_orders": "Intrinsic charges and spin populations come from the DFT code's own form of intrinsic atomic orbitals, and bond orders are Wiberg–Mayer indices in similar orbitals.", "spin_orbit_coupling": "Only degenerate radicals' first-order lowering is counted, from their PBE0 orbitals, or for a free atom from the DFT code's built-in PBE atom."}, "check_against_measurements": "On 30 measured exchange enthalpies (nearly all the mean, per ligand, of replacing all of a centre's halides, methyls or hydrides with HF or water), ωB97M-V is off by a mean of 5 kJ/mol (11%), and passes the marks that were set beforehand. Its changes between like molecules are 19% off, and 58 of the 58 clear ones have the right sign. The other methods' mean errors are PBE0-D3(BJ) 15% on 32, r²SCAN-D4 10% on 32, ωB97M(2) 9.7%, CCSD(T) 7.6%. Cases that the two ωB97M functionals were probably fitted to don't count for those.", "check_of_the_search": "Of 139 random reactions that were searched again, with 2.5 times the effort and other random starts, 0 of 263 species and 2 of 32 saddles came out over 4 kJ/mol lower. The largest fall in a barrier was 41 kJ/mol (13%). The reaction enthalpies moved by a mean of 0.1 kJ/mol (0.04%). That leaves out 1 whose repeat hadn't ended.", "products_less_reactants": {"enthalpy_at_298_K_kJ_per_mol": {"ωB97M-V": -17.9, "PBE0-D3(BJ)": -12.4, "r²SCAN-D4": -18.3, "ωB97M(2)": -18.8, "CCSD(T)": -19.7}, "agreement": "The 5 values agree on its sign. They span 7 kJ/mol, or 41% of ωB97M-V's.", "its_parts_kJ_per_mol": {"ωB97M-V electronic energy": -11.6, "spin–orbit shift": 0.0, "PBE0-D3(BJ) zero-point energy": -5.8, "heating to 298 K": -0.5}, "PBE0-D3(BJ)_entropy_at_298_K_J_per_mol_K": 5, "ωB97M-V_Gibbs_energy_at_1_bar_kJ_per_mol": {"298 K": -19, "500 K": -21, "700 K": -22}, "D3(BJ)_dispersion's_part_of_PBE0's_value_kJ_per_mol": 2.0}, "barrier": {"path": "One step, in the reactant's spin, in which one molecule of the co-reactant binds to the centre, and passes a hydrogen to the leaving ligand's donor atom. No other mechanism was searched, and one may be faster. Any complex of the two reactants isn't calculated here. Where a Lewis acid meets a base such as NH3 or H2O, the barrier from their complex can be higher by 100 kJ/mol or more.", "search": "It's the lowest found in 16 tries with the learned potential OrbMol-v2, refined in PBE0-D3(BJ). It was followed downhill to both sides in PBE0-D3(BJ) too.", "check_against_measurements": "This kind of step is unchecked, as the check had no such case. A check on 9 measured activation energies (of β-hydride elimination from alkyls of B, Al and Ga, and of the decay of SiH4, Si2H6 and GeH4) missed its marks, as only 5 gave a saddle in PBE0. With ωB97M-V added for such saddles, 9 of the same cases give one, and ωB97M-V is off by a mean of 10 kJ/mol (6.3%), and most on Si2H6, whose saddle lies under its products. Its changes between like molecules are 83% off, and too few are clear for a verdict.", "from_the_separate_reactants_to_the_saddle_without_tunnelling": {"enthalpy_at_298_K_kJ_per_mol": {"ωB97M-V": 69.9, "PBE0-D3(BJ)": 64.9, "r²SCAN-D4": 60.7, "ωB97M(2)": 76.5, "CCSD(T)": 79.4}, "agreement": "The 5 values agree on its sign. They span 19 kJ/mol, or 27% of ωB97M-V's.", "its_parts_kJ_per_mol": {"ωB97M-V electronic energy": 74.3, "spin–orbit shift": 0.0, "PBE0-D3(BJ) zero-point energy": 1.5, "heating to 298 K": -5.8}, "PBE0-D3(BJ)_entropy_at_298_K_J_per_mol_K": -145, "ωB97M-V_Gibbs_energy_at_1_bar_kJ_per_mol": {"298 K": 113, "500 K": 143, "700 K": 173}, "D3(BJ)_dispersion's_part_of_PBE0's_value_kJ_per_mol": -7.0}, "saddle_in_PBE0-D3(BJ)": {"imaginary_wavenumber_cm⁻¹": 304, "breaking": [{"bond": "O–H", "length_Å": 1.077, "order": 0.52}, {"bond": "Si–Cl", "length_Å": 2.552, "order": 0.33}], "forming": [{"bond": "Cl–H", "length_Å": 1.714, "order": 0.32}, {"bond": "Si–O", "length_Å": 1.77, "order": 0.54}], "moving_hydrogen's_intrinsic_charge_e": 0.37, "centre's_intrinsic_charge_e": 1.14, "atoms_Å": "Si 0.000 0.000 0.000; H 0.625 -0.411 -1.253; Cl 1.348 1.479 0.620; Cl -0.062 -1.271 1.567; Cl -2.029 -1.099 -1.090; O -1.359 1.135 0.010; H -2.040 0.534 -0.569; H -1.189 2.063 -0.191"}}, "rates": {"method": "Transition-state theory for this one path, with no tunnelling or recrossing, for a free precursor molecule in 100 Pa of the co-reactant. It's capped where the step or its reverse would outrun the collisions of hard spheres 5 Å across. Where the two bind by over about 90 kJ/mol, most of the precursor can be held as their complex, and reacts more slowly than this. It's the forward rate alone, in the high-pressure limit, so a small molecule at a reactor's pressure can be far slower, and a surface far faster. The rates aren't checked against measurements, and an error of 10 kJ/mol changes one 8-fold at 300 °C. The methods share their entropies, whose error can be tenfold too, and isn't in the spread.", "200 °C": {"log10_of_the_rate_per_s": {"ωB97M-V": -5.4, "PBE0-D3(BJ)": -4.8, "r²SCAN-D4": -4.4, "ωB97M(2)": -6.1, "CCSD(T)": -6.4}, "spread_across_methods_in_powers_of_ten": 2.1, "in_ωB97M-V": {"set_by": "the saddle", "ΔH_kJ_per_mol": 70, "log10_of_the_prefactor_of_exp(−ΔH/RT)_per_s": 2.3}}, "300 °C": {"log10_of_the_rate_per_s": {"ωB97M-V": -4.0, "PBE0-D3(BJ)": -3.5, "r²SCAN-D4": -3.1, "ωB97M(2)": -4.6, "CCSD(T)": -4.8}, "spread_across_methods_in_powers_of_ten": 1.7, "in_ωB97M-V": {"set_by": "the saddle", "ΔH_kJ_per_mol": 70, "log10_of_the_prefactor_of_exp(−ΔH/RT)_per_s": 2.4}}, "400 °C": {"log10_of_the_rate_per_s": {"ωB97M-V": -3.0, "PBE0-D3(BJ)": -2.6, "r²SCAN-D4": -2.2, "ωB97M(2)": -3.5, "CCSD(T)": -3.7}, "spread_across_methods_in_powers_of_ten": 1.5, "in_ωB97M-V": {"set_by": "the saddle", "ΔH_kJ_per_mol": 71, "log10_of_the_prefactor_of_exp(−ΔH/RT)_per_s": 2.5}}}, "species": [{"species": "SiHCl3", "name": "trichlorosilane (TCS)", "formula": "HCl3Si", "spin": "singlet", "starts_relaxed": {"by the learned potential": 16, "by DFT, until clearly higher": 3}, "in_PBE0-D3(BJ)": {"bonds_to_the_centre": [{"ligand": "H", "count": 1, "distances_Å": {"Si–H": 1.468}, "bond_order": 0.87, "relaxed_force_constant_N_per_m": 304, "ligand's_intrinsic_charge_e": -0.12}, {"ligand": "Cl", "count": 3, "distances_Å": {"Si–Cl": 2.03}, "bond_order": 0.91, "relaxed_force_constant_N_per_m": 300, "ligand's_intrinsic_charge_e": -0.3}], "angles_degrees": {"Cl–Si–Cl": [109, 110], "Cl–Si–H": [109]}, "centre's_charge_e": {"intrinsic": 1.02, "Bader": 2.89}, "dipole_moment_D": 0.8, "highest_filled_level_eV": -9.41, "orbital_gap_eV": 8.99, "zero_point_energy_kJ_per_mol": 37.0, "entropy_at_298_K_J_per_mol_K": 315, "strongest_harmonic_infrared_bands_[cm⁻¹,km/mol]": [[248, 6], [493, 23], [600, 275], [796, 242], [2303, 48]], "atoms_Å": "Si 0.000 0.000 0.000; H 1.067 -0.808 -0.602; Cl 0.618 1.927 0.159; Cl -0.438 -0.725 1.845; Cl -1.654 -0.085 -1.173"}}, {"species": "H2O", "name": "water", "formula": "H2O", "smiles": "O", "spin": "singlet"}, {"species": "SiHCl2(OH)", "name": "dichloro(hydroxy)silane", "formula": "H2Cl2OSi", "spin": "singlet", "starts_relaxed": {"by the learned potential": 24, "by DFT, until clearly higher": 3}, "in_PBE0-D3(BJ)": {"bonds_to_the_centre": [{"ligand": "H", "count": 1, "distances_Å": {"Si–H": 1.465}, "bond_order": 0.88, "relaxed_force_constant_N_per_m": 309, "ligand's_intrinsic_charge_e": -0.13}, {"ligand": "Cl", "count": 2, "distances_Å": {"Si–Cl": 2.042}, "bond_order": 0.89, "relaxed_force_constant_N_per_m": 286, "ligand's_intrinsic_charge_e": -0.33}, {"ligand": "OH", "count": 1, "distances_Å": {"Si–O": 1.621}, "bond_order": 0.82, "relaxed_force_constant_N_per_m": 512, "ligand's_intrinsic_charge_e": -0.43}], "angles_degrees": {"Cl–Si–Cl": [107], "Cl–Si–H": [110], "Cl–Si–O": [111], "H–Si–O": [107]}, "centre's_charge_e": {"intrinsic": 1.22, "Bader": 2.99}, "dipole_moment_D": 0.99, "highest_filled_level_eV": -9.24, "orbital_gap_eV": 8.83, "zero_point_energy_kJ_per_mol": 69.9, "entropy_at_298_K_J_per_mol_K": 321, "strongest_harmonic_infrared_bands_[cm⁻¹,km/mol]": [[292, 94], [583, 185], [802, 134], [866, 284], [3929, 121]], "atoms_Å": "Si 0.000 0.000 0.000; H 0.139 -0.812 -1.212; Cl 0.026 1.982 -0.489; Cl -1.796 -0.387 0.891; O 1.235 -0.379 0.979; H 1.312 0.056 1.828"}}, {"species": "HCl", "name": "hydrogen chloride", "formula": "HCl", "smiles": "Cl", "spin": "singlet"}], "run_times": ["search over shapes, conformers and spins, with the learned potential OrbMol-v2, 4 runs (2 to 6 atoms): 9 to 46 s each on 4 vCPUs (AMD EPYC).", "PBE0-D3(BJ) relaxations and vibrations, in the DFT code, 4 runs (2 to 6 atoms): 4 to 60 s each on 4 vCPUs (AMD EPYC).", "single points in four functionals, with PBE0's charges and bond orders, in the DFT code, 5 runs (2 to 8 atoms): 8 to 29 s each on 4 vCPUs (AMD EPYC).", "CCSD(T) in a triple-zeta basis, and MP2 in a quadruple-zeta one, in the DFT code, 3 runs (5 to 8 atoms): 9 to 22 s each on 8 vCPUs (AMD EPYC).", "CCSD(T) in a triple-zeta basis, and MP2 in a quadruple-zeta one, in the DFT code, 2 runs (2 to 3 atoms): 3 s each on 4 vCPUs (AMD EPYC).", "search for the saddle point, with the learned potential OrbMol-v2 (8 atoms): 64 s on 4 vCPUs (Intel Xeon).", "PBE0-D3(BJ) saddle search and vibrations, in the DFT code (8 atoms): 184 s on 4 vCPUs (AMD EPYC)."]}